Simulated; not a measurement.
{"formula": "LaIr2GaSi", "space_group": "P4/nmm", "property": "surface energy and work function", "of": {"face": "(0 0 1)", "terminations": ["Si, with 2 Ir at 1.25 Å beneath it as cut", "La, with Ir at 1.07 Å beneath it as cut"]}, "method": {"name": "r²SCAN on a slab", "program": "dft", "known_error": "In our r²SCAN tests, work functions were 0.2 eV too low on average and up to 0.7 (37 faces of 16 crystals), and five elements' mean surface energies within 21% of measurement; compounds' are untested."}, "notes": ["The surface stress is rough: in our test on one face of a metal, it went from 0.8 to 1.9 N/m with the mesh and the thickness.", "The cut breaks 22.9 La–Ir (3.34 Å), 22.9 La–Si (3.25 Å) and 5.7 Ir–Si (2.42 Å) bonds per nm², for the two new faces together.", "The slab's two sides differ, so its energy and stress are their means, and any pair of numbers is in the order of the terminations.", "The slab is bare and stoichiometric. A learned potential (PET-OMat) chose its cut and starting positions, from which r²SCAN relaxed it, with its middle held. A reconstruction may have been missed, and no other thickness was tried.", "The values leave out spin–orbit coupling."], "values": {"mean_surface_energy_J_per_m2": 1.55, "work_function_eV": [4.93, 2.09], "mean_tensile_surface_stress_averaged_over_directions_N_per_m": 1.6, "outer_atoms_move_out_from_slab_middle_A": [{"Si": -0.15}, {"La": -0.14}]}, "structure": {"origin_choice": 2, "cell": {"a": 4.181, "c": 10.367}, "sites": [["La", "2c", 0.25, 0.25, 0.2513], ["Ir", "2a", 0.75, 0.25, 0], ["Ir", "2c", 0.25, 0.25, 0.6452], ["Ga", "2b", 0.75, 0.25, 0.5], ["Si", "2c", 0.25, 0.25, 0.879]], "relaxed_in": "r²SCAN", "starting_structure": "a calculated one from the Open Quantum Materials Database", "slab": {"atoms": 20, "thickness_A": 20.7, "surface_cell": {"a": 4.18, "b": 4.18, "gamma": 90.0}}}, "ground_state": {"method": "r²SCAN", "program": "dft", "energy_above_hull_meV_per_atom": 0, "magnetic_order": "none"}, "notes_on_the_results": {"notes": ["Another cut of this face gives 1.73 J/m², as the mean of its two sides."]}, "run_times": {"this_property": ["The learned potential PET-OMat, first guess at the structure, which DFT may not use (10 atoms): 8 s on 4 vCPUs (Intel Xeon).", "The learned potential PET-OMat, screening and relaxations of candidate slabs, 3 runs (at most 112 atoms): from 44 s (1 face) to 3.8 min (13 faces) on 16 vCPUs (AMD EPYC), summing to 5.5 min.", "r²SCAN relaxation in a fixed cell, 4 runs (cell with vacuum): from 34 s (20 atoms, 81 k-points, 5 steps) to 96 s (40 atoms, 28 k-points, 5 steps) on 16 vCPUs (Intel Xeon), summing to 4.5 min.", "r²SCAN single point, 8 runs: from 15 s (10 atoms, 1,183 k-points) to 1.9 min (40 atoms, 50 k-points, cell with vacuum) on 16 vCPUs (Intel Xeon), summing to 6.8 min.", "Together these used 4.5 vCPU-hours.", "These runs were for 4 cuts of its faces together."]}}